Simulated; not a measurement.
{"formula": "SrHfN2", "space_group": "R-3m", "property": "point defect", "of": {"defect": "interstitial Sr"}, "method": {"name": "HSE06 supercell at one k-point, with the atoms held where r²SCAN left them after a search in PBEsol, and corrected for its size", "program": "VASP 6.6.1, with our DFT code for the band gap and the permittivities, and pydefect 0.10.1 for the correction", "known_error": "This sort of defect wasn't checked systematically, but donors' levels deeper than 0.1 eV were 0.3 eV from measured ones on average, and anion vacancies' 0.5 eV."}, "notes": ["Charges from +2 to 0 were calculated, in a supercell of 64 atoms whose images lie 9.7 Å apart. There, at one mean-value k-point, away from Γ, VASP relaxed six defect structures with PBEsol, and then, with r²SCAN, the best at each charge that the defect held. A relaxation stops, often at its first step in the second functional, once it is predicted to gain under 4 meV more in the first or 8 meV in the second, and that gain is counted. One that runs out of steps may have up to 50 meV left. The size correction (after Kumagai and Oba) uses a static permittivity of 39 to 143 by axis.", "Only its likeliest places were calculated, so a lower one may have been missed. Only the nearest neighbours are listed, so longer bonds may be left out.", "A shallow level's depth isn't the hybrid's own, since the model takes its mass and permittivity from the study in r²SCAN.", "The remaining notes are on the crystal's structure and ground state.", "A real form can lie above another if it is made at high pressure or temperature. DFT can also misrank two forms, as r²SCAN puts rutile above anatase, and hcp Co above bcc."], "caution": "Some of these results are doubtful; see the notes after them.", "values": {"host_band_gap_eV": 1.19, "stable_charges": [2, 1, 0], "further_charges_may_be_stable": true, "transition_levels": [{"charges": "+2/+1", "above_valence_band_eV": 1.19, "below_conduction_band_eV": 0.0, "kind": "shallow donor"}, {"charges": "+1/0", "above_valence_band_eV": 1.19, "below_conduction_band_eV": 0.0, "kind": "shallow donor"}]}, "structure": {"cell": {"a": 3.341, "c": 17.712}, "sites": [["Sr", "3a", 0, 0, 0], ["Hf", "3b", 0, 0, 0.5], ["N", "6c", 0, 0, 0.2328]], "relaxed_in": "r²SCAN", "starting_structure": "a calculated one from the Materials Project"}, "ground_state": {"method": "r²SCAN", "program": "our DFT code", "energy_above_hull_meV_per_atom": 17, "magnetic_order": "none"}, "notes_on_the_results": {"notes": ["VASP then ran HSE06 on two of the defect's structures and on the perfect cell, with the atoms held. Those are the states that were stable in r²SCAN or might become so, and the hybrid hasn't tested any other charge. The valence-band top is the perfect cell's highest level, moved by r²SCAN's step from its k-point to the true top, and the gap of 1.2 eV is HSE06's by our DFT code. These values leave out spin–orbit coupling, which narrows the ground state's gap by 0.04 eV.", "As the Fermi level rises through the gap, the defect's charge goes from +2 to +1, then 0. (+2/+1) is shallow: no deeper state of its electron was found, and a hydrogen-like model with a calculated band mass of 0.29 free-electron masses binds it by under 0.01 eV. (+1/0) is shallow: no deeper state of its electron was found, and a hydrogen-like model with a calculated band mass of 0.29 free-electron masses binds it by under 0.01 eV. No negative state was found to be stable in the gap.", "Counting from the valence-band top, the study from r²SCAN's energies, in the same gap, has (+2/+1) shallow, under 0.01 eV from the conduction-band bottom by a hydrogen-like model; (+1/0) shallow, under 0.01 eV from the conduction-band bottom by a hydrogen-like model.", "At a charge of +2, it has 4 N at 2.32 to 2.41 Å, 3 Sr at 2.58 Å and 1 Hf at 2.64 Å.", "In HSE06 some of the charge is in a band at a charge of +1, so that state is left out.", "No run was made at a negative charge, since the search stops where PBEsol shows no level of the defect's own for more electrons, so such a state isn't ruled out.", "These further numbers aren't settled. A state at a charge of +1 isn't counted, since some of the charge is in a band. If it is counted, then by HSE06's own states, at +2 and +1, (+2/+1) lies 0.49 eV inside the conduction band. The energy of so spread an electron depends on the cell. At its one k-point, the perfect crystal's lowest empty level lies 0.82 eV above the conduction-band bottom, and the electron gains up to 0.14 eV by exchange with itself.", "The remaining notes are on the crystal's structure and ground state.", "The crystal lies 17 meV per atom above another structure of this formula, one from the Materials Project in space group P4/nmm.", "At its size, the gap in r²SCAN is typically 20 to 40% too narrow, by our tests, and can be under half the real one."]}, "run_times": {"this_property": ["Our DFT code, r²SCAN single point (4 atoms, 196 k-points): 7 s on 4 vCPUs (Intel Xeon).", "Our DFT code, HSE06 single point (4 atoms, 256 k-points): 21 s on 16 vCPUs (AMD EPYC).", "Our DFT code, r²SCAN single point with band energies (4 atoms, 432 k-points, bands at 4 k-points): 10 s on 4 vCPUs (Intel Xeon).", "Our DFT code, r²SCAN DFPT Γ-point phonons, permittivity and Born charges with their ground state (4 atoms, 400 k-points, 1,350-point k-mesh for the density and further k-points of its own for the field's response): 3.5 min on 4 vCPUs (AMD EPYC).", "pydefect, finite-size charge corrections, 7 runs: 2 to 3 s each on 4 vCPUs, summing to 15 s.", "Its runs, timed or not, include those on the perfect crystal, and the semilocal search for the defect's structures."]}}